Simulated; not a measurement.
{"formula": "Cd2ZnSe2S", "space_group": "Cmc2_1", "property": "refractive index and optical absorption", "method": {"name": "r²SCAN+rVV10 by independent particles, moved to HSE06's gap, without excitons, local fields, phonons or spin–orbit coupling", "program": "dft", "known_error": "In our tests on 54 crystals with direct gaps over 1.2 eV, it missed the refractive index measured below the gap by 3% on average, while Abbe numbers were about a quarter too high, and absorption near the edge was often only half the measured."}, "notes": ["The onsets share the error of HSE06's gap. In our tests on 150 semiconductors to which it gave 1 to 4 eV, HSE06 missed the measured gap by 0.3 eV on average, and was up to about 1 eV too narrow in ionic ones.", "The remaining notes are on the crystal's structure and ground state.", "The gap in r²SCAN+rVV10 is typically 20 to 30% too narrow, by our tests."], "caution": "Some of these results are doubtful; see the notes after them.", "structure": {"cell": {"a": 12.505, "b": 7.166, "c": 6.708}, "sites": [["Cd", "8b", 0.1588, 0.1754, 0], ["Zn", "4a", 0, 0.3515, 0.4833], ["Se", "8b", 0.1557, 0.1793, 0.6059], ["S", "4a", 0, 0.3563, 0.1348]], "relaxed_in": "r²SCAN+rVV10", "starting_structure": "a calculated one from the Alexandria database"}, "values": {"refractive_index_at_long_wavelengths": 2.42, "electronic_permittivity": 5.84, "refractive_index_at_589_nm": 2.69, "refractive_index_at_589_nm_by_polarisation": {"along a": 2.71, "along b": 2.71, "along c": 2.66}, "birefringence_at_long_wavelengths": 0.016, "birefringence_at_589_nm": 0.05, "abbe_number": null, "onset_of_direct_absorption_at_1_per_μm_eV": 2.09, "onset_above_band_gap_eV": 0.07, "onset_of_direct_absorption_at_10_per_μm_eV": 3.48, "direct_absorption_at_589_nm_per_μm": 1.2, "efficiency_of_an_ideal_solar_cell_0.5_μm_thick_by_direct_absorption_percent": 20.1}, "ground_state": {"method": "r²SCAN+rVV10", "program": "dft", "energy_above_hull_meV_per_atom": 22, "magnetic_order": "none"}, "notes_on_the_results": {"notes": ["Every transition is moved up by 0.55 eV, which makes the least direct gap 2.03 eV, as in HSE06. That is also its band gap.", "The transition across r²SCAN+rVV10's least direct gap, at Γ, is allowed: its Kane energy 2|p|²/m is 3.45 eV, as a mean over polarisations (10 along a, 0.00 along b and 0.00 along c). Another strong transition lies only 0.09 eV higher, and isn't counted.", "Some polarisation reaches 1 per μm at 2.05 eV, and at 2.17 eV all of them do, a spread of 0.12 eV. By axis, it is first reached at 2.05 eV along a, 2.09 eV along b and 2.17 eV along c.", "Up to 9 eV, the mean ε₂, smoothed, has peaks of 8.3 at 5.9 eV and 8.8 at 7.1 eV.", "Light of 589 nm lies above the direct gap, so the index there is the real part of a complex one, which we haven't tested and which can change fast with the wavelength. The mean index rises by 0.0893 from 656 to 486 nm, for an Abbe number of 19.0, which doesn't count, since the crystal absorbs at or near those wavelengths.", "Sunlight (AM1.5G) offers 14.0 mA/cm² above the band gap of 2.03 eV, of which a film 500 nm thick on a mirror, with no reflection at its front, absorbs 12.7. With only the radiative loss of a perfect absorber with that gap, a film's efficiency would be 20.1%.", "Spin–orbit coupling, which is left out, narrows the band gap by 0.06 eV, and may move the onsets by as much."]}, "run_times": {"this_property": ["HSE06 single point (12 atoms, 64 k-points): 32 s on 16 vCPUs (AMD EPYC).", "r²SCAN+rVV10 single point with independent-particle optics, 2 runs (12 atoms, 72 k-points): 32 s (1 k-point for the optics, 19 empty bands) and 7.8 min (55 empty bands) on 4 vCPUs (AMD EPYC).", "Together these used 42 vCPU-minutes."]}}